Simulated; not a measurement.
{"title": "The resistivity that dilute C adds to Al3Ir", "method": "Plane-wave PAW DFT in our DFT code, at 570 eV with a Fermi–Dirac smearing of 0.1 eV. In a small cell of 64 sites, r²SCAN relaxed each defect from one or more shaken starts with no symmetry, and the lowest end was searched for lower electronic and magnetic states in each functional but LAK, which is run without spin, and only where r²SCAN finds no moment. A moment that gains under 0.01 eV is dropped. That form, and up to two within 0.2 eV of it, were then relaxed with their symmetry held in a large cell of 192 sites at the crystal's own lattice, which chose between them. The resistivity is that of a lone defect in the infinite metal, to all orders in the large cell's self-consistent potential (on 3×3×3 k-points), and is averaged over its equivalent sites and orientations. One at.% is one defect for each 100 of the crystal's atoms. PBEsol, RPBE and LAK take the same structure, scaled to their own volume of the crystal. It's the cold, dilute limit, with no phonons, clusters or Kondo effect, and with no spin–orbit coupling unless that is named.", "our tests": "In our r²SCAN tests on about ten symmetric defects in six good metals, a denser mesh or a smearing of 0.04 eV changed the resistivity by at most 2%, and a cell of half the size by at most 4% (or 5% for one very weak scatterer). On 28 impurities' places, about twice as many fresh starts of the same kinds found nothing lower by more than about 0.01 eV, but other kinds of start often did. The functionals' spread is no bound on the error. Every guest between the sites also had a separate search, which began with it in a host atom's place. That found a lower form for about one in twelve, all in compounds, and their records give that form or tell of it. About half of all the guests between the sites also had a wider search in VASP, which led to a form lower than ours for about 4% of them, so some of the rest probably have one too. Where H, B, C, N, O, F, P, S, Cl or Ar stands for a host atom, it was also searched from farther off that site. That found a lower form or pair at about one site in five, as their records say. Other guests had that search only in a few roomy hosts. About 600 of the searched sites also had a wider search in VASP, which led to a still lower form or pair at about 4% of them, so some of the rest probably have one too.", "lab check": "This method passed its lab check on elemental metals. The main method differed from the measured residual resistivities of 67 solutes and vacancies, in 12 elemental metals, by 30% on average, where our limit for passing is 35%. The 6 vacancies were off by a factor of 1.6 on average (5 too high), and the 12 solutes in cobalt by a factor of 1.6 on average (11 too low). The worst was a magnetic solute, too low by a factor of 4.9 in r²SCAN, but within a quarter in three other functionals. The main method differed from 6 less certain values, among them Ru's only two, by a factor of 2.3 on average. We found no measurement for Rh, Ir or a compound.", "host": {"formula": "Al3Ir", "structure": "space group P6_3/mmc", "space group": "P6_3/mmc (194)", "a, b and c in r²SCAN, Å": [4.272, 4.272, 7.746], "note": "In our separate runs, at a narrower smearing, this cold crystal has imaginary harmonic phonons in PBEsol and RPBE, though not in r²SCAN."}, "defects": [{"defect": "C between the sites", "the methods' range, as % of their mean": 4, "that resistivity along each axis, in r²SCAN": {"a": 30.8, "c": 41.0}, "that resistivity from the small cell, in r²SCAN": {"relaxed": 31.8, "relaxed, with spin–orbit coupling": 37.1}, "the relaxed defect, in r²SCAN": {"nearest atoms' distances from it, Å (and those of their sites in the perfect crystal)": ["1 Al at 1.94 (1.70)", "1 Al at 1.94 (1.91)", "2 Al at 2.02 (2.16)", "1 Al at 2.06 (2.54)", "1 Ir at 2.25 (2.10)"], "largest move of a host atom, Å": 0.49, "swelling of the crystal at a fixed number of sites, Å³, from the stress": 7.0, "Bader charge, e": -3.0, "host atoms' median Bader charges, e": {"Ir": -5.94}}, "search": {"starts": 7, "of which ended in this form": 5, "next lowest ends, in r²SCAN": [{"eV higher, in the large cell": 0.41, "nearest atoms": {"Al": 4}, "shortest distance, Å": 1.95}, {"eV higher, in the small cell": 1.98, "nearest atoms": {"Al": 3, "Ir": 1}, "shortest distance, Å": 1.88}]}, "doubts": ["Some of these results are doubtful; see the notes after them."], "notes_on_the_results": {"doubts": ["Even the large cell's outer half moves by 0.03 Å (rms), where under 0.01 is usual, so the defect's resistivity and energy may depend on the cell.", "Spin–orbit coupling, which these values lack, raises the small cell's by 17%."]}}, {"defect": "C off the middle of the Al site 2b", "the added resistivity in the dilute limit, in µΩ·cm per at.%, as a mean over directions": {"r²SCAN": 60.3, "PBEsol": 51.4, "RPBE": 53.0, "LAK": 60.1}, "the methods' range, as % of their mean": 16, "that resistivity along each axis, in r²SCAN": {"a": 59.0, "c": 63.0}, "that resistivity from the small cell, in r²SCAN": {"relaxed": 57.4, "with the host's atoms left on their sites": 77.6, "relaxed, with spin–orbit coupling": 64.2}, "the relaxed defect, in r²SCAN": {"nearest atoms' distances from it, Å (and those of their sites in the perfect crystal)": ["1 Al at 1.93 (1.69)", "2 Al at 2.11 (3.04)", "1 Al at 2.35 (2.64)", "2 Ir at 2.38 (2.30)"], "largest move of a host atom, Å": 0.97, "distance from the site's middle, Å": 1.16, "swelling of the crystal at a fixed number of sites, Å³, from the stress": 0.8, "Bader charge, e": -2.25, "host atoms' median Bader charges, e": {"Ir": -5.91}}, "search": {"starts": 6, "of which ended in this form": 4, "next lowest ends, in r²SCAN": [{"eV higher, in the small cell": 2.45, "nearest atoms": {"Ir": 3, "Al": 2}, "shortest distance, Å": 1.91}]}, "doubts": ["Some of these results are doubtful; see the notes after them."], "notes_on_the_results": {"doubts": ["A host atom has moved 0.97 Å from its site, so the name says only how the defect began, and the method is less reliable for it.", "Its r²SCAN energy of formation is about 0.4 eV lower than in the small cell, and so may not have converged.", "Even the large cell's outer half moves by 0.04 Å (rms), where under 0.01 is usual, so the defect's resistivity and energy may depend on the cell.", "In r²SCAN it lies 0.7 eV above two separate defects, C between the sites and a vacancy on the Al site 2b, so it's probably only metastable against parting into those."]}}, {"defect": "C begun on the Al site 4f, with a host atom displaced", "the added resistivity in the dilute limit, in µΩ·cm per at.%, as a mean over directions": {"r²SCAN": 124.0, "PBEsol": 101.0, "RPBE": 99.9, "LAK": 122.0}, "the methods' range, as % of their mean": 22, "that resistivity along each axis, in r²SCAN": {"a": 115.0, "c": 141.0}, "that resistivity from the small cell, in r²SCAN": {"relaxed": 60.1, "with the host's atoms left on their sites": 76.3, "relaxed, with spin–orbit coupling": 68.2}, "the relaxed defect, in r²SCAN": {"nearest atoms' distances from it, Å (and those of their sites in the perfect crystal)": ["1 Al at 1.97 (1.64)", "1 Al at 1.99 (2.00)", "1 Al at 2.01 (3.17)", "1 Al at 2.02 (2.42)", "1 Al at 2.13 (2.55)", "1 Ir at 2.28 (2.10)"], "largest move of a host atom, Å": 1.77, "distance from the site's middle, Å": 1.9, "swelling of the crystal at a fixed number of sites, Å³, from the stress": 5.9}, "search": {"starts": 10, "of which ended in this form": 1, "next lowest ends, in r²SCAN": [{"eV higher, in the large cell": 0.01, "nearest atoms": {"Al": 5, "Ir": 1}, "shortest distance, Å": 2.01}, {"eV higher, in the large cell": 0.28, "nearest atoms": {"Al": 5, "Ir": 1}, "shortest distance, Å": 1.94}, {"eV higher, in the small cell": 0.43, "nearest atoms": {"Al": 4, "Ir": 1}, "shortest distance, Å": 1.92}]}, "doubts": ["Some of these results are doubtful; see the notes after them."], "notes_on_the_results": {"doubts": ["The small cell's value is 52% lower, so the large one's may not have converged.", "A host atom has moved 1.77 Å from its site, so the name says only how the defect began, and the method is less reliable for it.", "Its r²SCAN energy of formation is about 1.2 eV lower than in the small cell, and so may not have converged.", "Even the large cell's outer half moves by 0.07 Å (rms), where under 0.01 is usual, so the defect's resistivity and energy may depend on the cell.", "Another form lies within 0.04 eV, and may be the real one."]}}, {"defect": "C begun on the Ir site, with a host atom displaced", "the added resistivity in the dilute limit, in µΩ·cm per at.%, as a mean over directions": {"r²SCAN": 104.0, "PBEsol": 93.1, "RPBE": 93.2, "LAK": 102.0}, "the methods' range, as % of their mean": 11, "that resistivity along each axis, in r²SCAN": {"a": 95.0, "c": 122.0}, "that resistivity from the small cell, in r²SCAN": {"relaxed": 84.0, "with the host's atoms left on their sites": 113.0, "relaxed, with spin–orbit coupling": 95.5}, "the relaxed defect, in r²SCAN": {"nearest atoms' distances from it, Å (and those of their sites in the perfect crystal)": ["1 Al at 2.01 (1.57)", "1 Al at 2.02 (1.99)", "1 Al at 2.05 (2.18)", "1 Al at 2.05 (4.25)", "1 Al at 2.08 (2.68)", "1 Al at 2.10 (2.11)"], "largest move of a host atom, Å": 2.42, "distance from the site's middle, Å": 1.93, "swelling of the crystal at a fixed number of sites, Å³, from the stress": 5.9}, "search": {"starts": 10, "of which ended in this form": 1, "next lowest ends, in r²SCAN": [{"eV higher, in the large cell": 0.22, "nearest atoms": {"Al": 6}, "shortest distance, Å": 1.95}, {"eV higher, in the small cell": 0.27, "nearest atoms": {"Al": 6}, "shortest distance, Å": 1.99}, {"eV higher, in the small cell": 0.45, "nearest atoms": {"Al": 5}, "shortest distance, Å": 1.89}]}, "doubts": ["Some of these results are doubtful; see the notes after them."], "notes_on_the_results": {"doubts": ["The small cell's value is 19% lower, so the large one's may not have converged.", "A host atom has moved 2.42 Å from its site, so the name says only how the defect began, and the method is less reliable for it.", "Its r²SCAN energy of formation is about 1.1 eV lower than in the small cell, and so may not have converged.", "Even the large cell's outer half moves by 0.07 Å (rms), where under 0.01 is usual, so the defect's resistivity and energy may depend on the cell."]}}], "series": ["The resistivity of C between the sites in conductors for wiring", "The resistivity of foreign atoms between the sites of Al3Ir", "The resistivity of C in place of an atom in conductors for wiring", "The resistivity of foreign atoms on the Al site 2b of Al3Ir", "The resistivity of foreign atoms on the Al site 4f of Al3Ir", "The resistivity of foreign atoms on the Ir site of Al3Ir"], "structures, in r²SCAN": {"crystal": {"primitive vectors, Å": [[4.2717, 0.0, 0.0], [-2.1359, 3.6994, 0.0], [0.0, 0.0, 7.7458]], "atoms, Å": ["Al 0 0 1.9365", "Al 0 0 5.8094", "Al 0 2.4663 4.4909", "Al 2.1359 1.2331 0.618", "Al 2.1359 1.2331 3.2549", "Al 0 2.4663 7.1278", "Ir 0 2.4663 1.9365", "Ir 2.1359 1.2331 5.8094"], "supercell, in primitive vectors": [[2, 4, 0], [-4, -2, 0], [0, 0, 2]]}, "C between the sites": {"place in the crystal, Å": [0.0, 1.075, 0.363], "nearest atoms, from there": ["C 0 0 0", "Al 0 1.653 -1.006", "Al 0 -1.108 1.593", "Al -2.01 0.039 0.154", "Al 2.01 0.039 0.154", "Al 0 -0.927 -1.837", "Ir 0 1.501 1.682", "Ir -2.242 0.171 -2.412", "Ir 2.242 0.171 -2.412", "Al 2.218 -2.406 -0.984", "Al -2.218 -2.406 -0.984", "Al 0 -3.523 0.263", "Ir 2.168 -2.333 1.595", "Ir -2.168 -2.333 1.595", "Al -2.159 0.18 2.859", "Al 2.159 0.18 2.859", "Al 2.155 2.625 1.445", "Al -2.155 2.625 1.445", "Al 0 1.237 -3.617", "Al 0 3.978 0.281", "Al 2.137 2.627 -2.325", "Al -2.137 2.627 -2.325", "Ir 0 -3.466 -2.275", "Al 0 1.357 4.147", "Al -4.193 1.352 -0.976", "Al 4.193 1.352 -0.976", "Ir 0 3.902 -2.31"]}, "C off the middle of the Al site 2b": {"place in the crystal, Å": [0.0, 0.0, 1.936], "nearest atoms, from there": ["C 0.747 0.431 0.772", "Al -1.295 0.762 1.191", "Al 0.013 -1.502 1.191", "Al 1.917 1.107 -1.146", "Ir 2.188 -1.281 -0.024", "Ir -0.016 2.535 -0.024", "Ir -2.252 -1.3 -0.02", "Al -2.169 1.194 -1.236", "Al -0.051 -2.475 -1.236", "Al 2.288 1.321 1.523", "Al 2.075 -1.251 -2.547", "Al -0.046 2.423 -2.547", "Al -2.138 -1.235 -2.539", "Al 0.099 0.057 3.596", "Al -2.243 -1.295 2.559", "Al 2.29 -1.307 2.579", "Al 0.013 2.637 2.579", "Al -0.029 -0.016 -3.867", "Al 2.018 -3.708 0.105", "Al -2.202 3.602 0.105", "Al 2.139 3.693 0.028", "Al 4.267 0.006 0.028", "Al -4.279 0.053 0.095", "Al -2.093 -3.732 0.095", "Ir 2.096 1.21 -3.802", "Ir -2.057 1.238 3.819", "Ir 0.044 -2.401 3.819"]}, "C begun on the Al site 4f, with a host atom displaced": {"place in the crystal, Å": [0.0, 2.466, 4.491], "nearest atoms, from there": ["Al -0.751 -0.475 -0.427", "C 0.862 -1.668 -0.296", "Al 1.998 -0.337 -1.199", "Al 0.615 1.996 -1.122", "Al 0.063 0.047 2.521", "Al 2.093 1.212 1.027", "Al -2.071 1.226 1.255", "Al -0.014 -2.422 1.326", "Ir -0.014 0.114 -2.781", "Ir 0.003 2.58 1.376", "Ir -2.221 -1.271 1.442", "Ir 2.278 -1.281 1.454", "Al 0.121 -2.394 -2.158", "Al -2.143 1.225 -2.231", "Al 1.946 -3.374 -0.205", "Al -3.93 -0.057 -0.156", "Al -1.955 3.51 -0.137", "Al -2.092 -3.47 -0.096", "Al 2.137 1.274 -3.415", "Al 3.6 2.081 -1.145", "Al -2.042 -1.196 -3.617", "Al 4.359 -0.143 0.062", "Al 2.063 3.852 0.062", "Al 2.014 -1.382 -3.822", "Al -0.23 2.482 -3.808", "Al -2.095 -1.201 3.904", "Al -0.049 2.459 3.88"]}, "C begun on the Ir site, with a host atom displaced": {"place in the crystal, Å": [0.0, 2.466, 1.936], "nearest atoms, from there": ["Al 0.025 0.019 0.137", "C -1.046 0.561 -1.522", "Al 0.008 -2.494 -0.277", "Al -2.168 1.267 -0.002", "Al 2.2 1.244 0.408", "Al -0.017 -0.853 -2.521", "Al -1.971 -1.213 1.431", "Al -0.018 2.33 -1.449", "Al -0.028 2.415 1.386", "Al 2.01 -1.259 1.475", "Al 2.308 -1.095 -1.21", "Al -2.35 -1.068 -1.327", "Al 1.947 1.105 3.3", "Al -1.912 1.141 -3.317", "Ir 2.175 -3.702 0.03", "Ir -2.163 -3.709 0.025", "Ir 2.135 3.738 -0.033", "Ir -2.16 3.744 0", "Ir -4.336 0.011 0.007", "Al -2.022 1.159 3.697", "Ir 4.378 0.006 -0.02", "Al -0.006 -2.378 3.708", "Al -1.542 -3.312 -2.491", "Al 2.039 1.248 -3.741", "Al 1.595 -3.346 -2.492", "Ir 2.169 -1.204 -3.853", "Ir -0.02 2.588 3.909"]}}, "run_times": ["r²SCAN relaxation of the perfect crystal in our DFT code (8 atoms): 17 s on 8 vCPUs (Intel Xeon).", "r²SCAN relaxations from several starts, without symmetry, in our DFT code, 4 runs (64 to 65 atoms): 1,303 to 3,330 s each on 16 vCPUs (AMD EPYC 9755, Intel Xeon, Intel Xeon 6975P-C).", "r²SCAN relaxation in our DFT code, 8 runs (192 to 193 atoms): 619 to 2,507 s each on 16 vCPUs (AMD EPYC, AMD EPYC 9R45, Intel Xeon, Intel Xeon 6975P-C).", "r²SCAN search for lower electronic states in our DFT code, 4 runs (64 to 65 atoms): 423 to 728 s each on 16 vCPUs (AMD EPYC, Intel Xeon, Intel Xeon 6975P-C).", "PBEsol stresses of the perfect crystal, for its volume, in our DFT code (8 atoms): 14 s on 8 vCPUs (AMD EPYC).", "PBEsol search for lower electronic states in our DFT code, 3 runs (64 to 65 atoms): 250 to 815 s each on 16 vCPUs (Intel Xeon).", "RPBE stresses of the perfect crystal, for its volume, in our DFT code (8 atoms): 41 s on 8 vCPUs (Intel Xeon).", "RPBE search for lower electronic states in our DFT code, 3 runs (64 to 65 atoms): 144 to 263 s each on 16 vCPUs (AMD EPYC).", "r²SCAN residual resistivity in our DFT code, 11 runs (64 to 193 atoms): 240 to 962 s each on 16 vCPUs (AMD EPYC 9755, Intel Xeon, Intel Xeon 6975P-C, Intel Xeon Platinum 8259CL, Intel Xeon Platinum 8488C).", "PBEsol residual resistivity in our DFT code, 4 runs (192 to 193 atoms): 209 to 547 s each on 16 vCPUs (AMD EPYC, Intel Xeon, Intel Xeon 6975P-C).", "RPBE residual resistivity in our DFT code, 4 runs (192 to 193 atoms): 254 to 643 s each on 16 vCPUs (AMD EPYC, Intel Xeon, Intel Xeon 6975P-C).", "LAK stresses of the perfect crystal, for its volume, in our DFT code (8 atoms): 46 s on 8 vCPUs (AMD EPYC).", "LAK residual resistivity in our DFT code, 4 runs (192 to 193 atoms): 377 to 806 s each on 16 vCPUs (AMD EPYC, AMD EPYC 9755, Intel Xeon 6975P-C).", "r²SCAN+SOC residual resistivity in our DFT code, in which at least one calculation stopped for want of memory, 4 runs: 3 to 202 s each on 16 vCPUs (AMD EPYC, AMD EPYC 9755, Intel Xeon 6975P-C, Intel Xeon Platinum 8488C).", "r²SCAN+SOC residual resistivity in our DFT code, 4 runs (64 to 65 atoms): 40 to 55 s each on one H100.", "r²SCAN single point on the perfect supercell in our DFT code, 2 runs (64 to 192 atoms): 21 to 31 s each on 16 vCPUs (AMD EPYC).", "PBEsol single point on the perfect supercell in our DFT code (192 atoms): 37 s on 16 vCPUs (AMD EPYC).", "RPBE single point on the perfect supercell in our DFT code (192 atoms): 35 s on 16 vCPUs (AMD EPYC).", "r²SCAN stresses of the perfect crystal, for its volume, in our DFT code (8 atoms): 36 s on 8 vCPUs (AMD EPYC).", "PBEsol search for lower electronic states in our DFT code, in which at least one calculation stopped for want of memory: 241 s on 16 vCPUs (AMD EPYC).", "PBEsol search for lower electronic states in our DFT code (64 atoms): 21 s on one H100.", "RPBE search for lower electronic states in our DFT code, in which at least one calculation stopped for want of memory: 595 s on 16 vCPUs (Intel Xeon).", "RPBE search for lower electronic states in our DFT code (64 atoms): 19 s on one H100."]}